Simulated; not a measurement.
{"fragment": "cyclo[CH(SiH2)CHCHCHCH]", "formula": "SiC5H7", "face": "TiSi(210)", "about": "Part of a network of reactions for the thermal atomic layer deposition of TiSi on itself. The slab was cut from the crystal at rev-vdW-DF2's lattice (a = 6.520, b = 3.632, c = 4.994 Å), and is 8.2 Å thick, with its lowest 56% of atoms held and Si outermost. In rev-vdW-DF2 it had the lowest surface energy of 38 endings of 9 low-index faces that aren't polar, each in its smallest cell, at chemical potentials midway between those of the film's equilibria with its two neighbouring solids. In rev-vdW-DF2's tests of this slab with Cl, CO and an adatom, a finer k-mesh than the energies' moved an energy of adsorption by up to 0.005 eV (0.3%), a wider cell (where the site was the same) by 0.006 eV (0.4%), and more held layers by 0.03 eV (1.6%), where the percentages are of those energies' mean size.", "method": "Plane-wave PAW DFT. rev-vdW-DF2 made the structures and vibrations, from starts that learned potentials proposed, and r²SCAN+rVV10, optB88-vdW and RPBE are single points on those structures. optB88-vdW is close kin to rev-vdW-DF2, so their agreement shows little, and RPBE has no dispersion, so it binds large fragments too weakly. A star marks what is adsorbed. Each fragment is alone in its cell on a clean face, where a film that grows is crowded and rough. Energies are electronic, with no zero-point energy unless they say so. The slab is Ti32Si32, with its lowest 36 atoms held, in a cell of 0.97 nm² by 25 Å, with a dipole correction. Its k-mesh is 2×2 shifted for structures and 3×3 shifted for energies, which are extrapolated from a Gaussian smearing of 0.2 eV. Each energy had a search for lower electronic states. rev-vdW-DF2's also tested for a magnet, and the other methods have spin only where it found one. Free molecules and solids were relaxed in rev-vdW-DF2 too, in cells and meshes of their own, and each method has one cutoff for them and the slab. Atoms count as bonded within 1.22 times the sum of their covalent radii plus 0.1 Å, and hollows of different stacking aren't told apart. Wavenumbers are with the slab held still, so by the reduced mass the stretch of a bond to one of its atoms is too low, by up to about half where that atom is much the lighter.", "search": "The learned potential PET-MAD relaxed 112 starts, which were made by docking it at random sites. It then tried 96 changes to the lowest. Another learned potential relaxed 144 more starts. DFT relaxed 5 of the proposed structures.", "known_errors": ["Against 9 binding energies of H, O and small molecules on Ru, Rh and Ir, derived from measurements, the mean absolute error was 0.33 eV (29% of the mean size) in rev-vdW-DF2, 0.49 (43%) in r²SCAN+rVV10, 0.33 (29%) in optB88-vdW and 0.29 (25%) in RPBE. In rev-vdW-DF2, all of them were too strong. RPBE's error is mostly that of NH₃ and two alkanes, which it binds too weakly or not at all. In rev-vdW-DF2, 7 differences between them of over 0.2 eV (0.61 on average) were 25% off, and 100% had the right sign. So rev-vdW-DF2 missed our pass mark (0.2 eV and 25%, with differences under 50% off and 85% right in sign). Trends between faces are barely tested. No measured case had a halogen, a precursor or a large ligand, or was on Mo or a compound.", "A random 75 early fragments were searched again, about three times as hard and from another seed. In rev-vdW-DF2 that found a state over 0.1 eV lower (3% of a mean formation energy) in 6 of them, by at most 0.8 eV. The larger ones among them had had about 50 to 65 starts on PET-MAD, where later ones have 112."], "first_starts_that_became_something_else_on_PET-MAD": {"[CH]1[CH][CH]2[SiH2][CH]2[CH]1*": 5, "cyclo[CCHCH(SiH2)CHCH]* + H*": 2, "cyclo[CCHCHCHCH]* + SiH2* + H*": 1, "cyclo[C(SiH2)CHCHCHCH]* + H*": 1}, "formation_energy_eV": {"reaction": "SiH4(g) + 5 CH4(g) → cyclo[CH(SiH2)CHCHCHCH]* + 8.5 H2(g)", "rev-vdW-DF2": 4.51, "r²SCAN+rVV10": 5.22, "optB88-vdW": 4.56, "RPBE": 6.43, "range": "1.92 eV, 37% of their mean size (0.71 eV without RPBE)", "signs": "agree"}, "in_rev-vdW-DF2": {"bonded": "Si to 1 Si and 2 Ti; H to 1 Ti", "bonds_to_the_slab_Å": {"Si1–Si(s)": [2.27], "Si1–Ti(s)": [2.62, 2.71], "H2–Ti(s)": [2.0]}, "own_bonds_Å": {"Si1–H2": 1.57, "Si1–H3": 1.56, "Si1–C4": 1.93, "C4–C6": 1.5, "C6–C8": 1.38, "C8–C10": 1.45, "C4–C12": 1.49, "C10–C12": 1.36}, "bader_charge_e": -0.55, "bader_charges_e": {"Si1": 1.43, "C4": -0.59, "C6": -0.12, "C8": -0.11, "C10": -0.03, "C12": -0.05}, "work_function_eV": {"clean": 4.59, "with_it": 3.89}, "d_band_centre_of_the_bonded_atoms_when_clean_eV": 1.05, "largest_move_of_a_slab_atom_Å": 0.27, "wavenumbers_cm-1": "63 68 98 120 168 187 289 303 417 532 555 630 664 704 727 789 799 814 873 899 915 937 975 1013 1066 1078 1096 1194 1264 1361 1434 1525 1646 1747 2967 3077 3110 3123 3129", "poses_and_their_eV_above_it_on_the_structures_mesh": [["Si to 1 Si and 2 Ti; H to 1 Ti", 0.0], ["Si to 2 Si and 2 Ti; H to 1 Ti; C to 1 Ti (×2); C to 1 Si and 1 Ti", 0.11], ["Si to 1 Si and 2 Ti; H to 1 Ti (×2)", 0.17], ["Si to 1 Si and 2 Ti; H to 1 Ti; C to 1 Si and 1 Ti; C to 1 Ti (×3)", 0.22]], "structure_Å": "Si1 0.00 0.00 1.45; H2 -0.10 -1.54 1.19; H3 1.46 0.48 1.75; C4 -1.15 0.22 2.98; H5 -0.71 -0.34 3.82; C6 -2.48 -0.31 2.52; H7 -2.71 -1.37 2.40; C8 -3.35 0.75 2.42; H9 -4.42 0.67 2.17; C10 -2.68 1.97 2.82; H11 -3.12 2.96 2.79; C12 -1.40 1.67 3.19; H13 -0.64 2.38 3.52; Ti(s) -0.28 -1.34 -0.79; Ti(s) 1.71 1.11 -0.33; Si(s) -1.01 1.17 -0.22"}, "run_times": ["a search for a fragment's poses with the learned potential PET-MAD (77 atoms): 665 s on 16 vCPUs (Intel Xeon).", "relaxations with a learned potential, and not DFT (77 atoms): 23 s on one shared H100.", "rev-vdW-DF2 relaxation of a slab, 6 runs (64 to 77 atoms): 52 to 307 s each on 16 vCPUs (AMD EPYC, Intel Xeon).", "rev-vdW-DF2 single point on a slab, with a search for lower electronic states, 3 runs (64 to 77 atoms): 60 to 577 s each on 16 vCPUs (AMD EPYC, Intel Xeon).", "r²SCAN+rVV10 single point on a slab, with a search for lower electronic states, 2 runs (64 to 77 atoms): 253 to 346 s each on 16 vCPUs (Intel Xeon).", "optB88-vdW single point on a slab, with a search for lower electronic states, 2 runs (64 to 77 atoms): 72 to 88 s each on 16 vCPUs (Intel Xeon).", "RPBE single point on a slab, with a search for lower electronic states, 2 runs (64 to 77 atoms): 32 to 55 s each on 16 vCPUs (Intel Xeon).", "rev-vdW-DF2 force constants of an adsorbate by finite differences in the DFT code, 3 runs (77 atoms): 313 to 584 s each on 16 vCPUs (AMD EPYC, Intel Xeon)."]}